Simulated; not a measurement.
{"formula": "Hf4TiN5", "space_group": "I4/m", "property": "surface energy and work function", "of": {"face": "(1 0 0)", "termination": "half a plane of TiN, with HfN at 0.72 Å beneath it as cut"}, "method": {"name": "r²SCAN on a slab", "program": "dft", "known_error": "In our r²SCAN tests on four faces of Fe and Ni, work functions were 0.25 to 1.0 eV too low, and Fe's mean surface energy matched measurement; other magnets' are untested."}, "notes": ["The slab was started in the crystal's magnetic order, and no other was tried at the face.", "The surface stress is rough: in our test on one face of a metal, it went from 0.8 to 1.9 N/m with the mesh and the thickness.", "The moments are sizes, for each element's outermost atoms, however deep those lie. Each is within a sphere whose radius is about 0.4 of its atom's shortest bond, so a change in that bond at the face changes the value by that alone.", "The cut leaves half of one plane on each side, and a face that ends in a whole plane can have very different values.", "The cut breaks 25.2 Hf–Hf (3.17 to 3.21 Å), 18.9 Hf–N (2.24 to 2.27 Å), 18.9 Hf–Ti (3.15 to 3.17 Å) and 6.3 Ti–N (2.24 Å) bonds per nm², for the two new faces together.", "The slab is bare and stoichiometric. A learned potential (PET-OMat) chose its cut and starting positions, from which r²SCAN relaxed it. A reconstruction may have been missed, and no other thickness was tried.", "The values leave out spin–orbit coupling."], "caution": "The crystal's structure or ground state is in some doubt; see the notes after the results.", "values": {"surface_energy_J_per_m2": 2.04, "work_function_eV": 2.87, "tensile_surface_stress_averaged_over_directions_N_per_m": 1.8, "outer_atoms_move_out_from_slab_middle_A": {"Ti": -0.28, "N": -0.1}, "moment_within_spheres_of_topmost_atoms_μB": {"Ti": 0.37}, "their_moment_within_spheres_in_the_crystal_μB": {"Ti": 0.33}}, "structure": {"cell": {"a": 7.09, "c": 4.479}, "sites": [["Hf", "8h", 0.2015, 0.3961, 0], ["Ti", "2a", 0, 0, 0], ["N", "2b", 0, 0, 0.5], ["N", "8h", 0.0994, 0.6994, 0]], "relaxed_in": "r²SCAN", "starting_structure": "a calculated one from the Alexandria database", "slab": {"atoms": 60, "thickness_A": 10.6, "surface_cell": {"a": 4.48, "b": 14.18, "gamma": 90.0}}}, "ground_state": {"method": "r²SCAN", "program": "dft", "energy_above_hull_meV_per_atom": 37, "magnetic_order": "ferromagnetic"}, "notes_on_the_results": {"notes": ["Another cut of this face gives 2.14 J/m².", "The remaining notes are on the crystal's structure and ground state.", "DFT often gives a metal weak moments that the real one lacks, so this one's may not be real."]}, "run_times": {"this_property": ["The learned potential PET-OMat, first guess at the structure, which DFT may not use (10 atoms): 8 s on 4 vCPUs (AMD EPYC).", "The learned potential PET-OMat, screening and relaxations of candidate slabs, 4 runs (at most 96 atoms): from 30 s (1 face) to 2.3 min (14 faces) on 16 vCPUs (AMD EPYC), summing to 5.1 min.", "r²SCAN relaxation in a fixed cell, 5 runs (spin-polarised, cell with vacuum): from 1.8 min (30 atoms, 54 k-points, 7 steps) to 11 min (60 atoms, 27 k-points, 7 steps) on 16 vCPUs, summing to 24 min.", "r²SCAN single point, 9 runs: from 27 s (10 atoms, 13×13×13 k-mesh, spin-polarised) to 4.3 min (60 atoms, 52 k-points, spin-polarised, cell with vacuum) on 16 vCPUs (AMD EPYC), summing to 17 min.", "Together these used 13 vCPU-hours.", "These runs were for 4 cuts of its faces together."]}}